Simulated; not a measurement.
{"formula": "RbCuSe4", "space_group": "P2_12_12_1", "property": "effective masses", "method": {"name": "r²SCAN+rVV10 without spin–orbit coupling or phonons, as the bare bands' conductivity masses, averaged over each edge's carriers at 300 K", "program": "The DFT code and BoltzTraP2 26.3.1", "known_error": "In our tests against HSE06 with spin–orbit coupling, r²SCAN's mean masses were 8% off for the electrons of 12 semiconductors and 13% off for the holes of nine, which were mostly too light."}, "notes": ["A carrier's mass is the harmonic mean over directions.", "The distance to the next band is the least at one k-point, among the states within 0.1 eV of the edge.", "Spin–orbit coupling splits a degenerate valence top, and can make the holes' density-of-states mass lighter.", "Coordinates of k are in the reciprocal axes of the conventional cell.", "The remaining notes are on the crystal's structure and ground state.", "r²SCAN+rVV10 puts Cu's and Ag's filled d levels too high, so such a compound's gap is typically 0.6 to 1.1 eV too narrow, and can close."], "structure": {"cell": {"a": 5.505, "b": 8.757, "c": 13.198}, "sites": [["Rb", "4a", 0.177, 0.0567, 0.3368], ["Cu", "4a", 0.0282, 0.1394, 0.0675], ["Se", "4a", 0.083, 0.5855, 0.928], ["Se", "4a", 0.142, 0.6905, 0.5986], ["Se", "4a", 0.1567, 0.3597, 0.8285], ["Se", "4a", 0.1605, 0.8817, 0.1003]], "relaxed_in": "r²SCAN+rVV10", "starting_structure": "a calculated one from the Materials Project"}, "values": {"electron_mass_mₑ": 0.74, "electron_masses_by_direction_mₑ": {"along a": 0.26, "along b": 7.0, "along c": 8.6}, "electron_density_of_states_mass_mₑ": 2.6, "effective_density_of_conduction_states_at_300_K_per_cm3": 1e+20, "conduction_bottom_at": "zone-boundary point k = (0.5, 0, 0)", "distance_to_the_next_conduction_band_eV": 0.0, "hole_mass_mₑ": 2.7, "hole_masses_by_direction_mₑ": {"along a": 2.5, "along b": 2.8, "along c": 3.0}, "hole_density_of_states_mass_mₑ": 4.6, "effective_density_of_valence_states_at_300_K_per_cm3": 2.5e+20, "valence_top_at": "zone-boundary point k = (0.5, 0, 0)", "distance_to_the_next_valence_band_eV": 0.0}, "ground_state": {"method": "r²SCAN+rVV10", "program": "dft", "energy_above_hull_meV_per_atom": 0, "magnetic_order": "none"}, "notes_on_the_results": {"notes": ["Two bands meet at the conduction bottom, to within 5 meV.", "Two bands meet at the valence top, to within 5 meV."]}, "run_times": {"this_property": ["r²SCAN+rVV10 single point with band energies, 6 runs (24 atoms, 16 k-points): from 26 s (bands at 26 k-points) to 3.6 min (bands at 320 k-points) on 16 vCPUs (AMD EPYC), summing to 13 min.", "r²SCAN+rVV10 single point with band energies (24 atoms, 16 k-points, bands at 1 k-point): 19 s on 4 vCPUs (AMD EPYC).", "BoltzTraP2, band interpolation and Boltzmann transport (24 atoms, 12 bands, 603 irreducible k-points): 12 s on 4 vCPUs (AMD EPYC).", "Together these used 3.4 vCPU-hours."]}}